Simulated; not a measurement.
{"formula": "Ag2W2O7", "space_group": "P-1", "property": "orbital make-up of the electronic states", "method": {"name": "r²SCAN, with Löwdin's projections of the states", "program": "our DFT code", "known_error": "In our tests on 61 crystals, our DFT code and VASP agreed within 0.05 eV on a centre and 1 point on a share nine times in ten, but another choice of orbitals often changes a share by 10 to 60% of itself, and typically moves a centre by 0.1 eV, or by 0.3 for an early metal's d and 0.7 for a metal's p."}, "notes": ["Our DFT code projects the states on free atoms' orbitals, made orthogonal by Löwdin's method, and our own script averages over energy, so counts and shares are approximate.", "A shell's centre is the mean energy of the middle 80% of its filled states, over all its element's atoms, and its marks are the means around their 10% and 90% points. Its count includes its share of the bonds, so a formally empty shell has one too.", "What a shell has below the lowest energy that is counted, as in the 2s bands of N, O and F, is left out, so its count can be short.", "Energies are from the valence-band top, and states are counted down to −12 eV. A shell may have gaps between its marks, so its centre is a mean and needn't be a level. Weight in a distant band can pull a mark far out, and the centre too.", "The shares of the highest filled and the lowest empty state are means over any states that are degenerate with them. Those within 0.3 eV can differ, since a flatter band nearby can outweigh that state.", "These states are calculated without spin–orbit coupling, which would split W 5d.", "The remaining notes are on the crystal's structure and ground state.", "r²SCAN puts Cu's and Ag's filled d levels too high, so such a compound's gap is typically 0.8 to 1.5 eV too narrow, and can close."], "caution": "Some of these results are doubtful; see the notes after them.", "structure": {"cell": {"a": 6.014, "b": 7.084, "c": 7.605, "alpha": 72.56, "beta": 85.53, "gamma": 76.52}, "sites": [["Ag", "2i", 0.2215, 0.2131, 0.2452], ["Ag", "2i", 0.2236, 0.835, 0.539], ["W", "2i", 0.2253, 0.7906, 0.046], ["W", "2i", 0.2322, 0.2465, 0.7239], ["O", "2i", 0.0733, 0.7865, 0.2953], ["O", "2i", 0.1075, 0.1426, 0.0018], ["O", "2i", 0.1655, 0.5053, 0.6983], ["O", "2i", 0.277, 0.5361, 0.0684], ["O", "2i", 0.2986, 0.9017, 0.8046], ["O", "2i", 0.3424, 0.2271, 0.5052], ["O", "2i", 0.482, 0.8159, 0.1535]], "relaxed_in": "r²SCAN", "starting_structure": "a calculated one from the Alexandria database"}, "values": {"filled_shells": {"Ag 4d": {"electrons_per_atom": 9.8, "centre_eV": -1.97, "lower_mark_eV": -3.8, "upper_mark_eV": -0.8}, "W 5d": {"electrons_per_atom": 3.1, "centre_eV": -5.2, "lower_mark_eV": -6.8, "upper_mark_eV": -2.7}, "O 2p": {"electrons_per_atom": 4.8, "centre_eV": -3.71, "lower_mark_eV": -6.3, "upper_mark_eV": -1.5}}, "shares_within_0.3_eV_of_the_valence_band_top_percent": {"Ag 4d": 60, "O 2p": 32, "W 5d": 3, "the rest": 5}, "shares_within_0.3_eV_of_the_conduction_band_bottom_percent": {"W 5d": 41, "O 2p": 13, "Ag 4d": 4, "the rest": 42}, "shares_of_the_highest_filled_state_percent": {"Ag 4d": 57, "O 2p": 36, "W 5d": 2, "the rest": 4}, "shares_of_the_lowest_empty_state_percent": {"W 5d": 29, "O 2p": 13, "Ag 4d": 4, "the rest": 54}}, "ground_state": {"method": "r²SCAN", "program": "our DFT code", "energy_above_hull_meV_per_atom": 0, "magnetic_order": "none"}, "notes_on_the_results": {"notes": ["The rest of the states lies in shells that aren't named, such as most elements' outer s, or in no orbital, as between the atoms. At the conduction-band bottom it is so large that the named shells are a poor description. Most metals' empty p shells aren't projected on, so their neighbours' counts and shares take in part of that weight."]}, "run_times": {"this_property": ["Our DFT code, r²SCAN single point with density of states (22 atoms, 80 k-points, 720-point k-mesh for the density of states): 84 s on 16 vCPUs (AMD EPYC)."]}}